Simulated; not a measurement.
{"formula": "TlICl", "space_group": "I4/mmm", "property": "refractive index and optical absorption", "method": {"name": "r²SCAN with spin–orbit coupling, by independent particles, with the shift that would give HSE06's gap without the coupling, and without excitons, local fields or phonons", "program": "dft", "known_error": "In our tests it missed 15 measured gaps of compounds of Tl, Pb or Bi by 0.4 eV on average, mostly too low, and eight refractive indices were 4% too high."}, "notes": ["Each transition is smeared by 0.1 eV, which limits how well an onset is placed.", "Local fields would lower the index and the absorption most for light polarised perpendicular to its layers. In our tests on four layered semiconductors, that index less the one within the layers was 0.2 to 0.6 too high, so a large birefringence may be half the real one, and a small one many times too small or of the wrong sign.", "The remaining notes are on the crystal's structure and ground state.", "The gap of a halide in r²SCAN+rVV10 is typically 25 to 35% too narrow, by our tests.", "With spin–orbit coupling a gap in r²SCAN+rVV10 is usually too narrow, so it needn't be nearer the real one than the gap without."], "values": {"refractive_index_at_long_wavelengths": 2.29, "electronic_permittivity": 5.26, "refractive_index_at_589_nm": 2.53, "refractive_index_at_589_nm_by_polarisation": {"across c": 2.1, "along c": 3.22}, "birefringence_at_long_wavelengths": 0.769, "birefringence_at_589_nm": 1.115, "abbe_number": null, "onset_of_direct_absorption_at_1_per_μm_eV": 2.43, "onset_above_band_gap_eV": 0.2, "onset_of_direct_absorption_at_10_per_μm_eV": 2.95, "direct_absorption_at_589_nm_per_μm": 0, "efficiency_of_an_ideal_solar_cell_0.5_μm_thick_by_direct_absorption_percent": 13.5}, "structure": {"cell": {"a": 4.382, "c": 22.303}, "sites": [["Tl", "4e", 0, 0, 0.1652], ["I", "4e", 0, 0, 0.4383], ["Cl", "4e", 0, 0, 0.3014]], "relaxed_in": "r²SCAN+rVV10", "starting_structure": "a calculated one, made by putting other elements into a structure from the Materials Project or the Crystallography Open Database and relaxing it with the learned potential PET-OMat"}, "ground_state": {"method": "r²SCAN+rVV10", "program": "dft", "energy_above_hull_meV_per_atom": 14, "magnetic_order": "none"}, "notes_on_the_results": {"notes": ["Every transition is moved up by 0.67 eV, which without the coupling would make the least direct gap 2.59 eV, as in HSE06. The coupling narrows r²SCAN's least direct gap by 0.33 eV, to 1.59 eV, which the shift makes 2.26 eV. It narrows r²SCAN's band gap by 0.21 eV, and the same change turns the 2.45 eV in HSE06 into 2.24 eV.", "The polarisations' onsets lie close together: their spread, from where one reaches 1 per μm to where all do, is 0.06 eV.", "Up to 9 eV, the mean ε₂, smoothed by 0.1 eV, has peaks of 7.1 at 3.9 eV, 7.5 at 4.3 eV and 6.2 at 6.8 eV.", "The mean index rises by 0.3423 from 656 to 486 nm, for an Abbe number of 4.5, which doesn't count, since the crystal absorbs at or near those wavelengths.", "Sunlight (AM1.5G) offers 10.0 mA/cm² above the band gap of 2.24 eV, of which a film 500 nm thick on a mirror, with no reflection at its front, absorbs 7.6. With only the radiative loss of a perfect absorber with that gap, a film's efficiency would be 13.5%.", "Without the coupling, by the same functional and shift, absorption would reach 1 per μm at 2.67 eV, which is 0.22 eV above its band gap of 2.45 eV; the index at 589 nm would be 2.47; a film's efficiency would be 8.8%."]}, "run_times": {"this_property": ["r²SCAN single point, 2 runs (6 atoms): 5 s (49 k-points) and 11 s (243 k-points) on 4 vCPUs (AMD EPYC).", "r²SCAN single point with band energies, 2 runs (6 atoms, 49 k-points): 9 s (bands at 16 k-points) and 11 s (bands at 47 k-points) on 4 vCPUs (AMD EPYC).", "HSE06 single point with band energies (6 atoms, 49 k-points, bands at 4 k-points): 13 s on 16 vCPUs (AMD EPYC).", "r²SCAN+SOC single point with band energies (6 atoms, 49 k-points, with a search for the band edges over many further k-points): 9 s on 16 vCPUs (AMD EPYC).", "r²SCAN+SOC single point with independent-particle optics (6 atoms, 72 k-points, 9,000-point k-mesh for the optics, 148 bands): 4.7 min on 16 vCPUs (AMD EPYC).", "r²SCAN single point with independent-particle optics (6 atoms, 72 k-points, 9,000-point k-mesh for the optics, 74 bands): 38 s on 16 vCPUs (AMD EPYC).", "r²SCAN single point with independent-particle optics (6 atoms, 100 k-points, 50-point k-mesh for the optics, 74 bands, k·p interpolation between the k-points): 37 s on 4 vCPUs (AMD EPYC).", "Together these used 96 vCPU-minutes."]}}